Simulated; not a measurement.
{"formula": "KMo3S3", "space_group": "P6_3/m", "property": "optical response and colour of a metal", "method": {"name": "r²SCAN", "program": "dft", "known_error": "In our tests on 21 metals, its reflectance near 633 nm missed the measured one by 4 percentage points in the median, but by 19 to 28 in copper, TiN and AuAl₂, and in an earlier test by 38 in VN."}, "notes": ["The spectrum is that of independent particles, without local fields or spin–orbit coupling. The free electrons' damping isn't calculated, but taken as 0.1 eV. The transitions between bands are smeared by 0.1 eV, and their lifetimes, which would smooth peaks and dips, are left out.", "A reflectance is a flat surface's at normal incidence, and the colour is that of its mirror reflection in daylight. They and ε are means over polarisations. The film is free-standing and has that mean ε, and the sunlight is AM1.5G. The sphere is far smaller than the wavelength, and a value for a range is a mean over photon energy.", "The lowest plasmon is taken as the first energy at which ε₁ rises through zero with an ε₂ under 2, or under 5 if that zero is sharp. The strongest peak of energy loss can lie far higher."], "caution": "Some of these results are doubtful; see the notes after them.", "values": {"unscreened_plasma_energy_of_free_electrons_eV": 1.83, "least_unscreened_plasma_energy_over_polarisations_eV": 0.03, "polarisation_of_plasmon_and_onset": "along c", "lowest_plasmon_eV": 0.84, "interband_onset_eV": 2.08, "width_of_clear_window_above_plasmon_eV": 1.23, "reflectance_percent": {"450 nm": 44, "550 nm": 35, "633 nm": 34, "650 nm": 34}, "permittivity_at_633_nm": {"ε1": 13, "ε2": 3.5}, "interband_ε2": {"0.5 eV": 0.0, "0.75 eV": 0.0, "1 eV": 0.0, "1.25 eV": 0.03, "1.5 eV": 1.2, "2 eV": 3.2, "3 eV": 15, "5 eV": 8.2}, "colour_CIELAB": {"L*": 66, "a*": 0, "b*": -9, "C*": 9}, "sunlight_absorbed_by_an_opaque_piece_percent": 65, "daylight_through_a_10_nm_film_percent": 47, "width_of_hyperbolic_range_eV": 0.49, "absorption_of_a_small_sphere_in_water_um2_per_um3": {"400 to 700 nm": 4.9, "700 to 1350 nm": 0.9}, "mean_interband_ε2_from_800_to_2500_nm": 0.15}, "structure": {"cell": {"a": 8.861, "c": 4.419}, "sites": [["K", "2c", "1/3", "2/3", 0.25], ["Mo", "6h", 0.0328, 0.1857, 0.25], ["S", "6h", 0.3527, 0.2886, 0.25]], "relaxed_in": "r²SCAN", "starting_structure": "a calculated one from the Materials Project"}, "ground_state": {"method": "r²SCAN", "program": "dft", "energy_above_hull_meV_per_atom": 0, "magnetic_order": "none"}, "notes_on_the_results": {"notes": ["The free electrons' plasma energy is 1.83 eV (0.0 across c and 3.2 along c). The plasmon is given for light polarised along c, where the crystal conducts best. With the transitions between bands, the lowest plasmon lies at 0.84 eV, where that polarisation's ε₁ rises through zero and ε₂, with the free electrons' part, is 1.6. By axis, the lowest plasmons are: none under 8 eV (a zero at 6.35 eV is too damped) across c and 0.84 eV along c.", "Up to 8 eV, the mean ε₂ of the transitions between bands has local peaks of 20 at 2.8 eV, 12 at 4.2 eV and 11 at 5.7 eV. For light polarised along c, the ε₂ of the transitions between bands first reaches 1 at 2.08 eV. It stays under 1 from the plasmon up to 2.08 eV, which is a clear window of 1.23 eV.", "At 633 nm, depending on the polarisation, it reflects 31% across c and 39% along c, a contrast of 8 points.", "Between 0.5 and 5 eV, a small sphere of it in water absorbs with its most prominent peak at 3.97 eV, where its cross-section for each volume is 41 μm² per μm³ and ε is −2.7 + 5.1i for the polarisation that absorbs most. By 5 eV that cross-section has risen further, to 50. The sphere's plasmon needs ε₁ near −3.5 and a small ε₂.", "From 0.3 eV, the lowest energy that is looked at, to 0.79 eV the crystal is hyperbolic: ε₁ is negative for one polarisation and positive for another, and in both larger in size than ε₂. The loss matters least at 0.49 eV, where ε is 10 + 0.00i across c and −27 + 8.2i along c. Its upper end is set by the negative ε₁, and just beyond it ε is −1.7 + 1.9i along c.", "Its free electrons move almost only along one direction. Such a metal often opens a gap by a Peierls distortion, which needs a larger cell or less symmetry than the relaxation allows.", "The remaining notes are on the crystal's structure and ground state.", "The ground state's bands, in r²SCAN, touch or overlap only slightly, and that functional can close a real gap."]}, "run_times": {"this_property": ["r²SCAN single point with independent-particle optics (14 atoms, 128 k-points, 116 empty bands): 70 min on 4 vCPUs (AMD EPYC)."]}}